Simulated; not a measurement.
{"formula": "CeC2", "space_group": "I4/mmm", "property": "relaxed structure and ground state", "method": {"name": "optB86b-vdW", "program": "VASP 6.6.1", "in_general": "The crystal is relaxed with density functional theory in VASP, a plane-wave PAW code, using optB86b-vdW, a nonlocal van der Waals functional, with spin. DFT starts from a learned potential's guess (PET-MAD or PET-OMat) where that lies near the starting structure, and from the starting structure too where the guess goes far. A few collinear magnetic orders are tried wherever a moment survives, and the relaxation keeps the starting symmetry unless such an order lowers it. All this is at 0 K, for perfectly ordered crystals, without zero-point energy, spin–orbit coupling or a Hubbard U. VASP gives the energies, forces and stresses, and our own optimiser moves the atoms and the cell, with the stress corrected for the finite cutoff."}, "notes": ["Ce's 4f electrons are in the valence. Functionals often place such levels poorly, and we haven't tested optB86b-vdW on them."], "values": {"volume_Å3_per_atom": 14.72, "density_g_per_cm3": 6.17, "formation_energy_eV_per_atom": -0.221, "band_gap_eV": 0.0, "magnetic_order": "none"}, "structure": {"cell": {"a": 3.743, "c": 6.304}, "sites": [["Ce", "2a", 0, 0, 0], ["C", "4e", 0, 0, 0.3959]], "relaxed_in": "optB86b-vdW", "starting_structure": "a measured one from the Crystallography Open Database", "before_relaxation": {"space_group": "I4/mmm", "cell": {"a": 3.875, "c": 6.477}, "sites": [["Ce", "2a", 0, 0, 0], ["C", "4e", 0, 0, 0.4011]]}}, "measured": ["Measured at an unlisted temperature: a = 3.875 Å and c = 6.477 Å (Atoji, Journal of Chemical Physics 46, 1891, 1967; COD 1528322). The relaxed volume is 9.2% smaller. In the measured cell, the relaxed fractional coordinates put every atom within 0.04 Å of its measured place. One C atom's nearest C in the measured crystal lies at 1.28 Å, and in the relaxed one those two lie 1.31 Å apart. Either the calculation or the measurement may be at fault, since published coordinates are often much less sure than the cell."], "notes_on_the_results": {"notes": ["Relaxed CeC₂: space group I4/mmm, 3 atoms in the primitive cell, 14.72 Å³ per atom, 6.17 g/cm³", "Neighbours: Ce has 10 C (2 at 2.50 and 8 at 2.73 Å) and 4 Ce at 3.74 Å. C has 1 C at 1.31 Å and 5 Ce (1 at 2.50 and 4 at 2.73 Å).", "Formation energy: −0.221 eV per atom, from fcc Ce (space group Fm-3m) and graphite (space group P6_3/mmc).", "Magnetism: no moments. No lower state came from starting with parallel spins. The first, coarse run had moments, which died in the relaxation.", "Band gap (optB86b-vdW): none, so it is a metal. The density of states at the Fermi level, averaged over about 0.1 eV, is 1.27 per eV per atom."]}, "run_times": {"this_calculation": ["VASP, optB86b-vdW single point, 3 runs (3 atoms, light settings): from 15 s (576 k-points) to 33 s (5×5×5 k-mesh, spin-polarised) on 16 vCPUs, summing to 76 s.", "The learned potential PET-OMat, finite-difference Hessian to precondition DFT's relaxation, 3 runs (3 atoms): 11 to 12 s each on 4 vCPUs (AMD EPYC), summing to 34 s.", "VASP, optB86b-vdW relaxation, 3 runs (3 atoms): from 89 s (432 k-points, spin-polarised, 4 steps) to 1.8 min (2,400 k-points, 3 steps) on 16 vCPUs, summing to 4.9 min.", "VASP, optB86b-vdW single point with band energies (3 atoms, 1,024 k-points, bands at 219 k-points): 38 s on 16 vCPUs (Intel Xeon).", "Together these used 1.9 vCPU-hours."]}}